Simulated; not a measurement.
{"material": "amorphous SiO₂/largely crystalline HfO₂ with an oxide layer of 75% Ta and 25% Ba", "family": "dipole layers between amorphous silica and largely crystalline hafnia", "design": {"dopant": "Ta", "codopant": "Ba", "share": 25}, "added_cations_1e14_per_cm2": {"Ba": 1.81, "Ta": 5.44}, "method": "Learned potentials made this structure. NEP89 quenched the two films, and PET-MAD relaxed them, and then, with every mass set to 25 u, melted the middle of the stack at 5000 K, held it at 3200 K for 4.5 ps, cooled it to 1400 K in 9 ps and then to 100 K, and relaxed it. r²SCAN at 500 eV (PAW, Γ point, dipole correction) then relaxed it for up to 12 steps, towards 0.12 eV/Å. Atoms tagged 0 stayed where the potentials put them, and those tagged 2 moved as one body. The undoped stacks' and crystalline oxides' values were calculated beforehand in the DFT code, with the same PAW files. A threshold shift is the vacuum step of a blank, which is the same stack with a layer of HfO₂, less this stack's.", "check_against_measurements": "This method missed its check: for six elements, differences between mean shifts were 0.32 V off, where 0.25 was allowed and predicting no change gives 0.44. That supports a large change's direction, and not its size. The other quantities are unchecked. No measured shift was compared for Ba.", "limits": "There is no silicon channel, gate metal or fixed charge, and the layer was put at the interface by hand. The potentials have no explicit long-range electrostatics. PET-MAD's energies favour large dipoles more than r²SCAN's do, so it probably exaggerates differences between layers. The slab's free faces can set its gap. The melt's height is fixed by an assumed volume for each oxide, which the added thickness mostly repeats.", "note": "This is one small glass. Its step scatters from glass to glass by 0.6 to 1.2 V, depending on the layer, so only the mean of many is a prediction. A state's shares are as the DFT code divides it among the atoms, and another division would give other shares.", "zero_of_the_shifts": "The blank only adds HfO₂ to HfO₂, which should shift nothing, yet its vacuum step lies 0.26 ± 0.05 V from that of the stack with no layer, for an unknown cause. So the zero of these shifts is unsure by about that much, and those from the blank were mostly more negative than the measured ones.", "threshold_shift_of_all_cells_V": {"mean": -0.51, "standard_error": 0.082, "cells": 127, "mean_from_the_stack_with_no_layer": -0.246}, "r2SCAN": {"vacuum_step_hafnia_less_silica_eV": -1.519, "slab_gap_eV": 3.634, "highest_filled_state_shares": {"Si": 0.05, "O": 0.93, "Hf": 0.0, "Ta": 0.0, "Ba": 0.02}, "lowest_empty_state_shares": {"Si": 0.01, "O": 0.38, "Hf": 0.08, "Ta": 0.53, "Ba": 0.0}, "threshold_shift_V": -0.623, "largest_force_left_eV_per_angstrom": 0.087, "dopants": {"Ba": {"effective_coordination_number": 5.64, "oxygen_bond_angstrom": 2.706, "share_of_its_oxygens_on_Si": 0.46, "share_of_its_oxygens_on_Hf": 0.31}, "Ta": {"effective_coordination_number": 4.44, "oxygen_bond_angstrom": 1.909, "share_of_its_oxygens_on_Si": 0.24, "share_of_its_oxygens_on_Hf": 0.64}}, "Si_O_Si_bridges": 44, "oxygens_on_one_Si": 9, "O_O_bonds": 0}, "structure_from_the_learned_potentials": {"cell_angstrom": [10.5, 10.5, 30.0], "elements": "Si Si O O O Si O Si Si O O Si O O Si O O O O O O Si O O Si Si Si Si O O O Si O O O O Si O Si O O O O O Si O O O Si O O Si O Si O O Si O O O Si O Si O O O O O Si O Si O Hf O Hf O O O O O O O O O Hf Hf Hf Hf O O O O O O O Hf Hf Hf O O O O O Hf Hf O O O O Hf O Hf O O O Hf O Hf Hf O Hf O O Hf O O O O Hf Hf Hf O Hf O O O O O Hf O Hf O O O O O O Ta O O O Ta Ba O O O O O O O Ta O Ba O Ta O Ta O Ta", "tags": "1101001110111000010010110100001001100010000000110111110001011111001110111111111111212121212221121122212222212222121221221212122121211121211112221111111111111111111111111", "positions_angstrom": [[9.595, 3.857, 12.36], [5.778, 7.532, 9.697], [6.332, 1.3, 5.367], [2.474, 5.251, 13.171], [5.314, 8.679, 8.575], [4.929, 1.329, 6.221], [5.273, 2.65, 15.309], [7.273, 3.568, 10.508], [2.675, 10.411, 11.035], [9.841, 3.925, 7.094], [5.78, 4.011, 10.595], [7.186, 0.998, 12.045], [2.011, 3.748, 11.358], [1.359, 10.039, 5.614], [8.41, 9.022, 7.561], [3.289, 8.158, 5.794], [5.456, 6.79, 6.59], [8.099, 4.121, 11.835], [3.045, 9.826, 7.807], [9.927, 9.384, 7.132], [4.528, 6.656, 10.207], [8.284, 3.799, 7.556], [3.272, 10.259, 12.557], [4.502, 0.264, 14.84], [10.483, 0.13, 6.259], [0.53, 8.41, 11.76], [7.74, 1.018, 6.142], [6.879, 6.454, 7.285], [4.402, 2.863, 6.301], [0.426, 1.409, 7.129], [1.96, 1.311, 10.741], [3.821, 6.833, 6.573], [3.861, 0.31, 5.531], [1.375, 3.829, 15.113], [9.579, 3.703, 13.986], [8.003, 7.577, 6.956], [0.567, 2.962, 7.52], [3.082, 6.84, 8.052], [1.057, 2.649, 10.659], [7.867, 2.301, 7.128], [8.279, 9.181, 9.153], [9.19, 0.723, 5.388], [6.716, 6.516, 8.904], [3.444, 5.372, 5.947], [4.472, 10.071, 8.58], [1.948, 3.514, 6.946], [4.968, 7.511, 16.269], [4.012, 10.332, 10.11], [2.856, 9.693, 6.177], [0.382, 9.122, 13.258], [7.368, 1.92, 10.76], [3.446, 5.846, 9.268], [6.72, 8.105, 10.89], [10.317, 3.522, 15.438], [8.104, 3.951, 9.148], [0.556, 2.949, 9.139], [3.469, 4.04, 6.896], [1.498, 9.309, 10.817], [7.447, 10.14, 6.923], [10.236, 2.536, 11.627], [2.149, 5.187, 14.742], [5.584, 0.856, 12.405], [1.579, 5.43, 11.74], [10.477, 5.137, 11.935], [3.98, 4.497, 8.402], [5.157, 0.792, 7.755], [2.161, 5.818, 10.234], [8.002, 10.131, 11.763], [4.727, 10.28, 13.323], [7.414, 4.981, 6.86], [8.148, 8.88, 10.73], [9.541, 8.164, 11.173], [9.506, 3.956, 19.285], [9.517, 5.422, 20.755], [5.631, 9.021, 19.233], [2.404, 2.407, 20.929], [9.508, 0.196, 20.526], [3.391, 8.089, 14.244], [10.206, 2.017, 15.996], [4.915, 2.227, 18.369], [9.936, 4.748, 16.553], [9.446, 2.72, 20.957], [2.368, 9.548, 24.624], [0.61, 5.214, 18.815], [2.366, 2.864, 23.099], [7.865, 5.76, 16.558], [5.865, 8.113, 23.104], [7.706, 6.558, 20.482], [4.116, 6.71, 22.618], [5.254, 5.876, 13.542], [9.367, 9.544, 24.629], [7.615, 9.232, 22.812], [2.365, 1.488, 24.571], [7.258, 10.326, 19.468], [0.168, 7.638, 18.94], [4.118, 0.199, 24.196], [4.136, 6.244, 20.544], [7.775, 1.428, 20.492], [2.366, 6.739, 24.574], [0.616, 9.232, 22.808], [0.619, 6.711, 22.617], [2.21, 6.968, 17.327], [0.616, 3.982, 22.806], [5.866, 2.865, 23.099], [7.617, 0.198, 24.197], [2.364, 4.297, 24.625], [7.614, 6.712, 22.618], [2.774, 1.271, 16.77], [4.115, 1.461, 22.615], [7.616, 5.448, 24.197], [0.618, 1.46, 22.613], [9.366, 2.864, 23.098], [4.104, 4.824, 18.992], [5.867, 4.293, 24.628], [5.891, 2.49, 20.884], [4.116, 5.448, 24.199], [7.617, 1.46, 22.614], [6.029, 4.014, 18.881], [0.617, 5.448, 24.196], [9.367, 6.735, 24.571], [0.687, 1.398, 20.429], [4.116, 3.982, 22.81], [2.178, 7.844, 20.973], [9.366, 8.114, 23.103], [9.28, 7.953, 20.996], [4.119, 9.234, 22.807], [9.366, 1.484, 24.567], [3.441, 5.197, 15.649], [2.367, 8.115, 23.101], [4.157, 1.627, 20.304], [0.617, 0.199, 24.195], [7.498, 7.89, 18.92], [0.83, 0.801, 17.323], [7.262, 7.053, 15.106], [5.866, 9.542, 24.633], [6.062, 5.266, 20.507], [9.367, 4.295, 24.626], [1.603, 0.273, 19.136], [9.106, 9.159, 19.254], [4.548, 10.281, 20.293], [4.069, 6.116, 17.321], [5.867, 1.482, 24.566], [7.617, 3.982, 22.809], [5.863, 6.734, 24.574], [7.758, 2.789, 19.002], [2.251, 5.379, 20.793], [7.059, 0.929, 16.302], [1.625, 8.293, 14.516], [4.348, 7.431, 18.959], [7.763, 3.887, 15.828], [8.045, 5.296, 18.648], [0.821, 6.538, 20.584], [4.469, 3.617, 12.551], [1.1, 6.488, 15.107], [7.722, 1.585, 13.496], [9.728, 10.102, 17.624], [1.355, 7.116, 12.225], [5.713, 8.987, 13.394], [5.978, 5.191, 17.235], [0.206, 2.37, 18.686], [7.066, 2.322, 15.16], [5.893, 7.816, 20.995], [8.693, 9.457, 15.283], [1.222, 9.488, 15.831], [4.586, 1.064, 16.634], [9.344, 7.262, 16.704], [0.451, 6.466, 17.38], [4.981, 10.028, 17.552], [5.445, 7.38, 14.454]]}, "structure_after_r2SCAN": {"cell_angstrom": [10.5, 10.5, 30.0], "elements": "Si Si O O O Si O Si Si O O Si O O Si O O O O O O Si O O Si Si Si Si O O O Si O O O O Si O Si O O O O O Si O O O Si O O Si O Si O O Si O O O Si O Si O O O O O Si O Si O Hf O Hf O O O O O O O O O Hf Hf Hf Hf O O O O O O O Hf Hf Hf O O O O O Hf Hf O O O O Hf O Hf O O O Hf O Hf Hf O Hf O O Hf O O O O Hf Hf Hf O Hf O O O O O Hf O Hf O O O O O O Ta O O O Ta Ba O O O O O O O Ta O Ba O Ta O Ta O Ta", "tags": "1101001110111000010010110100001001100010000000110111110001011111001110111111111111212121212221121122212222212222121221221212122121211121211112221111111111111111111111111", "positions_angstrom": [[9.551, 3.842, 12.333], [5.766, 7.522, 9.688], [6.332, 1.3, 5.367], [2.592, 5.259, 13.062], [5.314, 8.679, 8.575], [4.929, 1.329, 6.221], [5.491, 2.603, 15.241], [7.255, 3.527, 10.472], [2.649, 10.371, 10.978], [9.841, 3.925, 7.094], [5.742, 3.895, 10.574], [7.232, 0.954, 11.95], [2.007, 3.7, 11.336], [1.359, 10.039, 5.614], [8.41, 9.022, 7.561], [3.289, 8.158, 5.794], [5.456, 6.79, 6.59], [8.077, 4.13, 11.775], [3.045, 9.826, 7.807], [9.927, 9.384, 7.132], [4.513, 6.652, 10.202], [8.284, 3.799, 7.556], [3.27, 10.205, 12.487], [4.556, 0.291, 14.668], [10.483, 0.13, 6.259], [0.538, 8.372, 11.666], [7.74, 1.018, 6.142], [6.879, 6.454, 7.285], [4.402, 2.863, 6.301], [0.426, 1.409, 7.129], [1.881, 1.248, 10.741], [3.821, 6.833, 6.573], [3.861, 0.31, 5.531], [1.332, 3.734, 14.755], [9.383, 3.661, 13.965], [8.003, 7.577, 6.956], [0.567, 2.962, 7.52], [3.082, 6.84, 8.052], [1.03, 2.614, 10.652], [7.867, 2.301, 7.128], [8.279, 9.181, 9.153], [9.19, 0.723, 5.388], [6.716, 6.516, 8.904], [3.444, 5.372, 5.947], [4.472, 10.071, 8.58], [1.948, 3.514, 6.946], [5.007, 7.445, 16.066], [4.004, 10.363, 10.089], [2.856, 9.693, 6.177], [0.413, 9.131, 13.127], [7.45, 1.885, 10.678], [3.441, 5.838, 9.258], [6.728, 8.064, 10.881], [10.333, 3.467, 15.304], [8.104, 3.951, 9.148], [0.556, 2.949, 9.139], [3.469, 4.04, 6.896], [1.528, 9.224, 10.701], [7.447, 10.14, 6.923], [10.213, 2.525, 11.625], [2.17, 5.101, 14.6], [5.619, 0.801, 12.238], [1.605, 5.373, 11.704], [10.509, 5.098, 12.015], [3.98, 4.497, 8.402], [5.157, 0.792, 7.755], [2.136, 5.787, 10.198], [8.057, 10.079, 11.719], [4.766, 10.249, 13.178], [7.414, 4.981, 6.86], [8.159, 8.819, 10.706], [9.546, 8.068, 11.112], [9.661, 3.918, 19.042], [9.678, 5.381, 20.531], [5.738, 8.98, 18.998], [2.537, 2.317, 20.681], [9.609, 0.168, 20.298], [3.452, 7.993, 14.078], [10.211, 1.947, 15.807], [5.061, 2.19, 18.162], [10.086, 4.682, 16.436], [9.599, 2.682, 20.719], [2.511, 9.493, 24.39], [0.79, 5.188, 18.612], [2.508, 2.809, 22.864], [7.966, 5.777, 16.418], [6.008, 8.058, 22.87], [7.841, 6.527, 20.247], [4.259, 6.655, 22.384], [5.308, 5.764, 13.458], [9.51, 9.489, 24.394], [7.758, 9.177, 22.577], [2.508, 1.433, 24.337], [7.362, 10.27, 19.287], [0.281, 7.603, 18.744], [4.261, 0.144, 23.962], [4.277, 6.179, 20.332], [7.906, 1.393, 20.263], [2.509, 6.684, 24.339], [0.759, 9.176, 22.574], [0.762, 6.656, 22.383], [2.326, 7.006, 17.123], [0.759, 3.927, 22.571], [6.009, 2.81, 22.864], [7.76, 0.142, 23.963], [2.507, 4.242, 24.391], [7.757, 6.657, 22.384], [2.868, 1.227, 16.627], [4.258, 1.406, 22.38], [7.759, 5.393, 23.963], [0.761, 1.405, 22.378], [9.509, 2.809, 22.864], [4.234, 4.746, 18.798], [6.01, 4.238, 24.393], [6.041, 2.456, 20.666], [4.259, 5.393, 23.965], [7.76, 1.405, 22.38], [6.184, 3.991, 18.652], [0.76, 5.392, 23.962], [9.51, 6.68, 24.337], [0.804, 1.34, 20.187], [4.259, 3.927, 22.576], [2.325, 7.785, 20.735], [9.509, 8.059, 22.868], [9.374, 7.924, 20.765], [4.262, 9.179, 22.573], [9.509, 1.429, 24.333], [3.395, 4.997, 15.595], [2.51, 8.06, 22.867], [4.314, 1.592, 20.099], [0.76, 0.144, 23.96], [7.617, 7.839, 18.646], [0.907, 0.701, 17.097], [7.343, 7.02, 14.921], [6.008, 9.487, 24.398], [6.206, 5.22, 20.289], [9.51, 4.24, 24.391], [1.58, 0.114, 18.899], [9.212, 9.132, 19.031], [4.643, 10.242, 20.044], [4.138, 6.053, 17.146], [6.01, 1.427, 24.331], [7.76, 3.927, 22.574], [6.006, 6.678, 24.339], [7.906, 2.755, 18.791], [2.401, 5.306, 20.594], [7.236, 0.847, 16.157], [1.692, 8.21, 14.329], [4.466, 7.37, 18.754], [7.848, 3.82, 16.001], [8.176, 5.266, 18.475], [0.974, 6.468, 20.357], [4.487, 3.482, 12.572], [1.155, 6.406, 14.966], [7.768, 1.516, 13.385], [9.782, 10.033, 17.364], [1.36, 7.09, 12.198], [5.739, 8.955, 13.25], [6.08, 5.271, 17.087], [0.359, 2.325, 18.449], [7.305, 2.291, 15.105], [6.044, 7.776, 20.758], [8.754, 9.397, 15.027], [1.302, 9.428, 15.641], [4.683, 1.055, 16.462], [9.477, 7.218, 16.479], [0.582, 6.456, 17.186], [5.108, 9.986, 17.322], [5.517, 7.315, 14.282]]}, "run_times": ["melt and quench of 2 cells with the learned potential PET-MAD, 64 runs (169 atoms): 2,035 to 5,130 s each on 4 vCPUs (AMD EPYC, Intel Xeon).", "r²SCAN relaxation, 128 runs (169 atoms): 124 to 1,449 s each on 16 vCPUs (AMD EPYC, Intel Xeon).", "HSE06 single point, 4 runs (169 atoms): 440 to 736 s each on 16 vCPUs (AMD EPYC, Intel Xeon)."]}